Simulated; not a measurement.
{"formula": "La4Bi2S9", "space_group": "Pnma", "property": "a calculation that gave no result", "of": {"calculation": "the study of self-trapping", "settings": {"carrier": "electron", "hopping": true}}, "method": {"name": "the study of self-trapping, for the crystal as relaxed in r²SCAN+rVV10", "program": "VASP 6.6.1"}, "caution": "The crystal's structure or ground state is in some doubt; see the notes after the results.", "structure": {"cell": {"a": 28.467, "b": 4.025, "c": 12.907}, "sites": [["La", "4c", 0.0509, 0.25, 0.2444], ["La", "4c", 0.1866, 0.25, 0.1124], ["La", "4c", 0.3075, 0.25, 0.9319], ["La", "4c", 0.3206, 0.25, 0.2674], ["Bi", "4c", 0.0606, 0.25, 0.5742], ["Bi", "4c", 0.4344, 0.25, 0.4445], ["S", "4c", 0.1341, 0.25, 0.9013], ["S", "4c", 0.1453, 0.25, 0.322], ["S", "4c", 0.1574, 0.25, 0.598], ["S", "4c", 0.2558, 0.25, 0.7358], ["S", "4c", 0.2687, 0.25, 0.469], ["S", "4c", 0.3881, 0.25, 0.6286], ["S", "4c", 0.4396, 0.25, 0.2115], ["S", "4c", 0.4602, 0.25, 0.9049], ["S", "4c", 0.4987, 0.25, 0.6119]], "relaxed_in": "r²SCAN+rVV10", "starting_structure": "a calculated one from the Materials Project"}, "ground_state": {"method": "r²SCAN+rVV10", "program": "our DFT code", "energy_above_hull_meV_per_atom": 13, "magnetic_order": "none"}, "notes_on_the_results": {"notes": ["The self-trapping energy isn't settled, since not every starting structure's relaxation finished, and one that didn't might have led to the lowest state.", "The remaining notes are on the crystal's structure and ground state.", "Spin–orbit coupling narrows the gap in r²SCAN+rVV10 little, if at all. In our tests on such compounds of Pb, Bi or Po, that gap was typically 20 to 30% narrower than HSE06's, which may itself be too wide."]}, "run_times": {"this_calculation": ["Our DFT code, r²SCAN single point, 2 runs (60 atoms): 23 s (10 k-points) and 47 s (28 k-points) on 16 vCPUs (AMD EPYC).", "Our DFT code, r²SCAN single point with band energies, 2 runs (60 atoms, 10 k-points): 35 s (bands at 9 k-points) and 99 s (bands at 40 k-points) on 16 vCPUs (AMD EPYC).", "Our DFT code, r²SCAN DFPT Γ-point phonons, permittivity and Born charges with their ground state (60 atoms, 16 k-points, further k-points of its own for the field's response): 15 min on 16 vCPUs (AMD EPYC).", "pydefect, finite-size charge corrections, 2 runs: 6 to 8 s each on 4 vCPUs (AMD EPYC)."]}}